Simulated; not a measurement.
{"formula": "Sr2OTe", "space_group": "Cmcm", "property": "band gap", "method": {"name": "HSE06, without phonons or spin–orbit coupling, but for the values that name the coupling", "program": "dft", "known_error": "In our tests on 150 semiconductors to which it gave 1 to 4 eV, HSE06 missed the measured gap by 0.3 eV on average, and was up to about 1 eV too narrow in ionic ones."}, "notes": ["The change that spin–orbit coupling makes to the gap is from HSE06 made self-consistent with it.", "In our tests on 16 gaps under 4 eV, HSE06 with the coupling was 0.2 eV narrower than measured on average, and it can be 1 eV narrower in an ionic crystal."], "caution": "The crystal's structure or ground state is in some doubt; see the notes after the results.", "values": {"band_gap_eV": 2.4, "gap_type": "direct", "valence_top_at": "Γ", "conduction_bottom_at": "Γ", "least_direct_gap_eV": 2.4, "band_gap_with_spin_orbit_eV": 2.31, "least_direct_gap_with_spin_orbit_eV": 2.31}, "structure": {"cell": {"a": 4.262, "b": 14.696, "c": 7.168}, "sites": [["Sr", "4a", 0, 0, 0], ["Sr", "4c", 0, 0.313, 0.25], ["O", "4c", 0, 0.892, 0.25], ["Te", "4c", 0, 0.63, 0.25]], "relaxed_in": "r²SCAN+rVV10", "starting_structure": "a calculated one from the Open Quantum Materials Database"}, "ground_state": {"method": "r²SCAN+rVV10", "program": "dft", "energy_above_hull_meV_per_atom": 97, "band_gap_eV": 2.01, "band_gap_with_spin_orbit_eV": 1.93, "magnetic_order": "none"}, "notes_on_the_results": {"notes": ["The remaining notes are on the crystal's structure and ground state.", "Another structure of this formula, one built by analogy with a form of Ba₂OTe, in space group P4/nmm, lies 96 meV per atom below the crystal."]}, "run_times": {"this_property": ["HSE06 single point, 2 runs (8 atoms): 11 s (48 k-points) and 11 s (36 k-points) on 16 vCPUs (AMD EPYC).", "HSE06+SOC single point (8 atoms, 36 k-points): 46 s on 16 vCPUs (AMD EPYC).", "Together these used 18 vCPU-minutes."]}}